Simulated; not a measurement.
{"formula": "Ga3AlSb4", "space_group": "P-43m", "property": "point defect", "of": {"defect": "interstitial Sb"}, "method": {"name": "r²SCAN+rVV10 supercell at one k-point, searched from several starting structures in PBEsol, corrected for its size, and set against HSE06's band edges", "program": "VASP 6.6.1, with our DFT code for the band edges and the permittivity, and pydefect 0.10.1 for the correction", "known_error": "This sort of defect wasn't checked systematically, but donors' levels deeper than 0.1 eV were 0.4 eV from measured ones on average, and anion vacancies' 0.6 eV; formation energies were 0.5 eV off for Schottky and Frenkel pairs, nearly all in halides, and a like calculation of neutral oxygen vacancies was 0.8 eV off."}, "notes": ["Charges from +3 to −3 were calculated, in a supercell of 48 atoms whose images lie 10.6 Å apart. There, at one mean-value k-point, away from Γ, VASP relaxed 24 defect structures with PBEsol, and then, with r²SCAN+rVV10, the best at each charge that the defect held. A relaxation stops, often at its first step in the second functional, once it is predicted to gain under 4 meV more in the first or 8 meV in the second, and that gain is counted. One that runs out of steps may have up to 50 meV left. The size correction (after Kumagai and Oba) uses a static permittivity of 14.8.", "The remaining notes are on the crystal's structure and ground state.", "Without spin–orbit coupling, a narrow gap in r²SCAN+rVV10 of a compound of Sb, Te, Hg or Tl can be too wide as well as too narrow.", "With spin–orbit coupling a gap in r²SCAN+rVV10 is usually too narrow, so it needn't be nearer the real one than the gap without."], "values": {"host_band_gap_eV": 1.06, "stable_charges": [1, 0, -1], "transition_levels": [{"charges": "+1/0", "above_valence_band_eV": 0.4, "below_conduction_band_eV": 0.66}, {"charges": "0/-1", "above_valence_band_eV": 0.64, "below_conduction_band_eV": 0.42}], "formation_energy_with_fermi_level_at_valence_band_top_eV": {"+3": 3.16, "+2": 3.34, "+1": 2.95, "0": 3.35, "-1": 3.99, "-2": 5.34, "-3": 6.29}, "formation_energy_with_fermi_level_in_mid_gap_eV": 3.35, "growth_for_these_energies": {"favours_the_defect": "most", "chemical_potentials_from_elements_at_0_K_eV": {"Sb": 0.0}, "in_equilibrium_with": ["elemental Sb"]}, "opposite_growth": {"chemical_potentials_from_elements_at_0_K_eV": {"Sb": -0.41}, "in_equilibrium_with": ["elemental Ga", "solid AlSb from the Materials Project"], "adds_to_formation_energy_eV": 0.41}, "unpaired_electrons": {"+1": 0, "0": 1, "-1": 0}, "capture_of_a_carrier": {"charge_before": -1, "captures": "hole", "zero_phonon_line_eV": 0.64, "relaxation_energy_eV": 0.1, "mean_phonon_energy_meV": 20, "huang_rhys_factor": 5.2, "classical_barrier_to_nonradiative_capture_eV": 0.68, "emission_peak_if_radiative_eV": 0.53, "emission_width_at_300_K_eV": 0.18}}, "structure": {"cell": {"a": 6.119}, "sites": [["Ga", "3c", 0, 0.5, 0.5], ["Al", "1a", 0, 0, 0], ["Sb", "4e", 0.2507, 0.2507, 0.2507]], "relaxed_in": "r²SCAN+rVV10", "starting_structure": "an ordered model of a disordered alloy, made by putting other elements into a structure from the Materials Project or the Crystallography Open Database and relaxing it with the learned potential PET-OMat"}, "ground_state": {"method": "r²SCAN+rVV10", "program": "our DFT code", "energy_above_hull_meV_per_atom": 2, "magnetic_order": "none"}, "notes_on_the_results": {"notes": ["Aligned by the mean electrostatic potential, HSE06's valence-band top lies 0.15 eV below r²SCAN+rVV10's, and its conduction-band bottom 0.20 eV above r²SCAN+rVV10's, whose gap is 0.71 eV with the supercell's settings. These values leave out spin–orbit coupling, which narrows the ground state's gap by 0.22 eV. Unless it is said below, a deep level stays put while those edges move, so its depth changes by that edge's shift.", "At a charge of −1, it has 2 Ga at 2.54 to 2.86 Å, 1 Al at 2.73 Å and 1 Sb at 2.86 Å, and one Sb atom has moved 1.5 Å away from it. At a charge of 0, with one unpaired electron and 55% of the atoms' spin on two Sb, it has 2 Ga at 2.58 to 2.89 Å, 1 Sb at 2.79 Å and 1 Al at 2.81 Å, and one Sb atom has moved 1.5 Å away from it. At a charge of +1, it has 1 Ga at 2.52 Å and 2 Sb at 2.76 to 2.79 Å, and one Ga atom has moved 1.1 Å away from it.", "At a charge of −3 it or the atoms near it can rearrange, but the best such structure that was found misses being stable by 0.17 eV where it comes nearest: it has 2 Ga at 2.58 to 2.74 Å, 1 Al at 2.77 Å and 2 Sb at 2.97 to 3.15 Å, and one Sb atom has moved 1.7 Å away from it.", "These energies put the crystal 2 meV per atom above its competing phases of other formulas, which is within the functional's error, so it is taken as level with them, which narrows the chemical potentials' range or fixes them.", "At a charge of −1 the defect can capture a hole from the valence-band top, which frees 0.64 eV. The atoms then move, by 2.5 amu^½ Å in mass-weighted distance, and give 0.10 eV to phonons, so the emission peaks at 0.53 eV. By the forces that set off that motion, the phonons' mean energy is 20 meV, and so the Huang–Rhys factor is 5.2. That makes the band 0.11 eV wide at half its height in the cold, and 0.18 eV at 300 K. The two states' parabolas cross 0.68 eV up, which is the classical barrier to capture without light. Any error in HSE06's gap passes into these energies. Stiff modes rule the phonons' mean energy, so the Huang–Rhys factor is a lower bound. In our tests in GaN, this method's emission peaks were 0.15 to 0.9 eV too low.", "The size correction reaches 1.6 eV, so the energy at a charge of +3 is less sure. The charge 0 is stable by only 0.12 eV, which is within this method's error, so it may not be stable at all. Each charge's spin was chosen in PBEsol, at a k-point that splits degenerate levels, so a higher one may be the true one. Only its likeliest places were calculated, so a lower one may have been missed. Only the nearest neighbours are listed, so longer bonds may be left out."]}, "run_times": {"this_property": ["Our DFT code, r²SCAN single point, 2 runs (8 atoms): 6 s (54 k-points) and 10 s (256 k-points) on 4 vCPUs (AMD EPYC).", "Our DFT code, r²SCAN single point with band energies, 3 runs (8 atoms, 5×5×5 k-mesh): from 6 s (bands at 4 k-points) to 12 s (bands at 36 k-points) on 4 vCPUs (AMD EPYC), summing to 27 s.", "Our DFT code, HSE06 single point with band energies (8 atoms, 5×5×5 k-mesh, bands at 2 k-points): 44 s on 16 vCPUs (AMD EPYC).", "Our DFT code, r²SCAN DFPT Γ-point phonons, permittivity and Born charges with their ground state (8 atoms, 256 k-points, 256-point k-mesh for the density and further k-points of its own for the field's response): 49 s on 16 vCPUs (AMD EPYC).", "pydefect, finite-size charge corrections, 32 runs: 2 to 3 s each on 4 vCPUs, summing to 69 s.", "Its runs, timed or not, include those on the perfect crystal, and any on an element, but not those behind its hull of competing phases."]}}